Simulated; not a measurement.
{"material": "amorphous Si₄₅Al₄₁Zr₁₄ oxide", "nominal_atomic_percent": {"Al": 14.67, "O": 64.22, "Si": 16.1, "Zr": 5.01}, "how_its_cells_were_made": "The learned potential PET-MAD-S 1.6 cooled 6 melts of about 100 atoms (starting temperature 4100 to 4400 K) at 90 to 96 K/ps, with its pressure corrected to DFT's, to 45% of their starting temperature, and then to 300 K in a few ps. VASP, in r²SCAN+rVV10 without spin, then relaxed each glass's atoms and volume at 0 K. Springs kept the hot anions from pairing. So fast a quench leaves more disorder than a real glass has, and the composition may really crystallise or unmix.", "cell": "Number 2 of 6. One cell's values scatter about the glass's.", "atoms_in_the_cell": {"Al": 14, "O": 63, "Si": 16, "Zr": 5}, "structure": {"method": "A learned potential's quench, last relaxed in r²SCAN+rVV10 by our DFT code.", "cubic_cell_side_angstrom": 10.822, "positions_angstrom": {"Al": [[4.55, 3.91, 7.36], [3.13, 7.14, 2.65], [0.03, 9.17, 9.24], [1.14, 8.82, 1.69], [10.52, 3.84, 7.18], [2.23, 5.88, 8.02], [0.51, 5.63, 2.93], [4.5, 4.53, 10.01], [10.04, 2.97, 4.65], [10.8, 6.04, 9.47], [7.43, 5.51, 10.46], [2.39, 2.87, 5.74], [8.73, 7.8, 1.77], [7.52, 3.8, 5.81]], "O": [[7.83, 8.47, 3.12], [8.16, 6.72, 7.09], [3.25, 4.48, 5.75], [4.03, 0.98, 9.36], [1.25, 5.74, 4.55], [2.01, 0.48, 7.73], [7.92, 2.44, 4.76], [7.52, 3.74, 2.12], [4.04, 5.78, 2.11], [7.88, 9.22, 7.99], [6.74, 8.04, 5.33], [7.29, 5.46, 4.93], [3.83, 7.7, 10.69], [9.24, 4.02, 6.01], [9.69, 3.0, 8.44], [9.42, 0.43, 1.49], [7.35, 7.1, 9.51], [0.56, 5.09, 10.8], [3.61, 6.96, 4.37], [6.11, 3.84, 6.7], [5.66, 5.67, 10.55], [1.44, 9.07, 10.57], [4.22, 3.19, 2.75], [3.1, 8.96, 8.44], [9.16, 5.29, 9.66], [5.42, 6.59, 6.73], [5.44, 1.65, 4.53], [1.77, 4.34, 2.27], [7.37, 10.6, 4.77], [5.2, 9.32, 3.97], [1.43, 7.1, 2.19], [2.65, 6.82, 6.63], [10.04, 4.27, 3.41], [9.77, 2.87, 0.23], [9.77, 6.57, 2.65], [5.2, 3.17, 9.06], [0.75, 10.18, 2.69], [3.32, 2.55, 7.26], [3.66, 5.01, 8.51], [0.63, 9.2, 7.64], [5.46, 9.69, 6.9], [6.49, 0.8, 8.36], [3.37, 3.89, 0.38], [7.56, 3.67, 10.24], [10.2, 8.69, 1.15], [5.75, 9.33, 9.46], [10.28, 1.49, 3.78], [6.25, 1.45, 0.04], [7.71, 6.39, 1.23], [7.09, 1.09, 2.59], [9.87, 7.64, 9.03], [2.79, 9.46, 5.92], [4.09, 0.52, 2.56], [5.48, 9.24, 1.48], [0.65, 3.01, 5.92], [9.82, 10.36, 9.9], [0.97, 1.7, 1.58], [1.67, 6.94, 9.3], [3.09, 8.89, 2.35], [2.81, 1.83, 4.48], [0.6, 5.17, 7.93], [1.78, 2.48, 9.44], [7.93, 9.04, 0.55]], "Si": [[9.27, 9.93, 0.52], [2.63, 8.2, 9.8], [9.12, 3.64, 9.77], [8.32, 7.71, 8.39], [4.12, 1.79, 3.58], [0.03, 0.76, 2.48], [5.55, 1.6, 9.44], [6.97, 1.24, 4.17], [6.42, 9.99, 8.15], [6.9, 9.17, 4.17], [6.89, 6.61, 6.07], [4.44, 9.79, 2.54], [2.1, 9.73, 7.34], [3.38, 4.33, 1.96], [2.65, 5.95, 5.26], [2.78, 1.62, 8.54]], "Zr": [[7.82, 2.11, 1.07], [1.14, 3.25, 0.37], [4.43, 8.32, 5.96], [5.87, 7.99, 0.0], [8.27, 5.25, 3.02]]}}, "density": {"method": "The volume that VASP's r²SCAN+rVV10 gave after the learned potential's quench.", "known_error": "It was 4% from the measured density (root mean square) in 45 oxide glasses and dense films.", "g_per_cm3": 3.0}, "thermal_conductivity": {"method": "Calculated by the harmonic theory of Allen and Feldman, in r²SCAN+rVV10 without spin, by our plane-wave PAW DFT code. That relaxed the cell's atoms again at its volume, to 0.003 eV/Å, and found its force constants by perturbation theory, at 500 eV and Γ. They were interpolated to 4×4×4 wavevectors, with the long-ranged forces of the Born charges. A mode's diffusivity sums its couplings to the others by the heat flux, and we gave that sum's delta function a Gaussian's standard deviation of 1.5 meV, which is four spacings of the lower half of the modes. The modes have Bose–Einstein statistics, and the structure is frozen at every temperature. Anharmonicity, the long free paths of sound waves, any electrons' heat and a film's interfaces are left out.", "known_error": "It usually reads low, and it failed its check on films. For about 55 bulk oxide glasses at room temperature, it gave a median 0.8 of the measured value, and 0.65 to 1.1 for eight in ten. About a quarter of those were measured as diffusivities, which we multiplied by our own heat capacities. For 19 oxide and nitride films the median was 0.8 too, but that range was 0.5 to 1.6, and it predicted the changes between one laboratory's films no better than assuming none. In–Zn and In–Ga–Zn oxides read 0.45 to 0.75, and no oxide of Hf or Zr could be checked. Other temperatures are nearly unchecked, and the cold values can be much lower still, as Si₃N₄'s was at 100 K.", "at_300_k_w_per_m_k": 0.9, "along_x_y_and_z_at_300_k_w_per_m_k": [0.909, 0.934, 0.858], "by_temperature_w_per_m_k": {"100 K": 0.41, "150 K": 0.595, "200 K": 0.729, "250 K": 0.827, "300 K": 0.9, "400 K": 0.999, "500 K": 1.06, "600 K": 1.1}}, "dielectric_response": {"method": "Perturbation theory in r²SCAN+rVV10 by our DFT code, on a shifted 2×2×2 mesh, with the ions' part from the harmonic modes at Γ. One soft mode can dominate that part in a cell.", "known_error": "These weren't themselves checked against measurements. In 356 oxide cells both constants were a median 2% above those of a method in VASP, whose static constant erred by about 25% against measured oxides. That one was 1.6 to 1.8 times too high for five of nine films with much La or Zr, and only 0.4 to 0.6 of the four highest measured constants, those of Nb₂O₅, SrTa₂O₆, LaLuO₃ and a bismuth borate.", "electronic_dielectric_constant": 2.69, "static_dielectric_constant": 6.69, "mean_born_charges_e": {"Al": 2.77, "O": -1.79, "Si": 3.25, "Zr": 4.46}}, "run_times": ["r²SCAN+rVV10 relaxation, perturbation theory with a field and Allen–Feldman sums in our DFT code (98 atoms): 374 s on 16 vCPUs (AMD EPYC)."]}